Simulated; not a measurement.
{"formula": "Y6Bi2SbSe3", "space_group": "C2/m", "property": "relaxed structure and formation energy", "method": {"name": "r²SCAN+rVV10", "program": "dft"}, "notes": ["A learned potential took the relaxation's first steps, and DFT finished it. No distortion of lower symmetry was looked for, except any that an order of spins or orbitals brings, so the crystal may be unstable against one.", "The values with spin–orbit coupling rest on a further run, with no atom moved. All the others leave it out.", "The hull is built from a list of measured and predicted phases of these elements, in the same method. Most of those were relaxed by a learned potential and then loosely by DFT, which in a few left the potential's cell as it was.", "In our tests the cohesive energies of 22 transition metals missed by 0.4 eV per atom on average, and a compound carries its elements' errors in proportion.", "Without spin–orbit coupling, which lowers free atoms of Tl, Pb, Bi and Po, the cohesive energy is too high.", "The states at the Fermi level are averaged over about 0.1 eV.", "A label such as Y1 counts that element's sites, in the structure's order.", "The formation energy is relative to hcp Y (ferromagnetic in r²SCAN+rVV10, unlike the real metal; the moments lower that metal by about 40 meV per Y atom), rhombohedral Bi, rhombohedral Sb and trigonal Se.", "Our list of phases has no other structure of this formula, so none was compared."], "structure": {"cell": {"a": 18.486, "b": 4.247, "c": 8.482, "beta": 103.09}, "sites": [["Y", "4i", 0.1621, 0, 0.5943], ["Y", "4i", 0.1684, 0, 0.0721], ["Y", "4i", 0.4958, 0, 0.2541], ["Bi", "4i", 0.3331, 0, 0.6658], ["Sb", "2a", 0, 0, 0], ["Se", "2c", 0, 0, 0.5], ["Se", "4i", 0.3326, 0, 0.1658]], "relaxed_in": "r²SCAN+rVV10", "before_relaxation": {"source": "a calculated one from the Alexandria database", "space_group": "C2/m", "cell": {"a": 18.648, "b": 4.27, "c": 8.545, "beta": 103.45}, "sites": [["Y", "4i", 0.1613, 0, 0.5958], ["Y", "4i", 0.1686, 0, 0.0711], ["Y", "4i", 0.4954, 0, 0.2539], ["Bi", "4i", 0.333, 0, 0.6652], ["Sb", "2a", 0, 0, 0], ["Se", "2c", 0, 0, 0.5], ["Se", "4i", 0.3326, 0, 0.1655]]}}, "values": {"formation_energy_eV_per_atom": -1.62, "energy_above_hull_meV_per_atom": 19, "cohesive_energy_eV_per_atom": 5.12, "band_gap_eV": 0.0, "states_at_fermi_level_per_eV_per_atom": 0.4, "unenhanced_sommerfeld_coefficient_mJ_per_K2_per_mol_of_atoms": 0.95, "density_g_per_cm3": 6.71, "volume_Å3_per_atom": 27.02, "magnetic_order": "none", "formation_energy_with_spin_orbit_eV_per_atom": -1.612, "band_gap_with_spin_orbit_eV": 0.0, "states_at_fermi_level_with_spin_orbit_per_eV_per_atom": 0.41, "dimensions_of_bonding": 3, "is_polar": false, "nearest_neighbours_Å": {"Y–Se": 2.92, "Y–Sb": 3.03, "Y–Bi": 3.08}, "neighbours": {"Y1": "3 Se (1 at 2.92 and 2 at 2.93 Å) and 3 Bi at 3.08 Å", "Y2": "3 Se (2 at 2.93 and 1 at 2.96 Å), 1 Sb at 3.03 Å and 2 Bi at 3.08 Å", "Y3": "3 Se (1 at 2.94 and 2 at 2.97 Å), 2 Sb at 3.04 Å and 1 Bi at 3.08 Å", "Bi": "6 Y at 3.08 Å [octahedron]", "Sb": "6 Y (2 at 3.03 and 4 at 3.04 Å) [octahedron]", "Se1 and Se2": "6 Y at 2.92 to 2.97 Å [SeY₆ octahedron, angles 87 to 93°]"}, "lowest_mixture_of_other_formulas": [{"formula": "YSe", "space_group": "Fm-3m", "share_of_atoms": 0.417, "formation_energy_eV_per_atom": -2.041, "structure_is_from": "the Materials Project"}, {"formula": "YBi", "space_group": "Fm-3m", "share_of_atoms": 0.333, "formation_energy_eV_per_atom": -1.141, "structure_is_from": "the Materials Project"}, {"formula": "Y3Sb2Se", "space_group": "Immm", "share_of_atoms": 0.25, "formation_energy_eV_per_atom": -1.634, "structure_is_from": "OQMD"}], "energy_above_that_mixture_meV_per_atom": 19}, "notes_on_the_results": {"notes": ["Through its 3 Se, each Y shares edges with 3 Y, and corners with 9 Y (Y–Se–Y 91 to 180°). That count leaves out Bi and Sb.", "No lower state came from starting with parallel spins."], "on_the_method": {"known_error": "On compounds with a large volume per atom in our tests, it missed measured formation enthalpies by 0.06 eV per atom and volumes by 1.7% on average. Its competing phases and elements may have used any of our builds. Put on one zero, their energies agreed within 0.13 meV per atom in nine of ten, but about one magnetic run in fifty ended in another state."}}, "run_times": {"relaxation_and_ground_state": ["The learned potential PET-MAD, first guess at the structure, which DFT may not use (12 atoms): 15 s on 4 vCPUs (AMD EPYC).", "r²SCAN+rVV10 single point (12 atoms, 36 k-points, spin-polarised): 16 s on 4 vCPUs (AMD EPYC).", "r²SCAN+rVV10 single point, 4 runs (12 atoms): from 6 s (120 k-points, light settings) to 14 s (288 k-points) on 16 vCPUs (AMD EPYC), summing to 44 s.", "r²SCAN+rVV10 relaxation (12 atoms, 135 k-points, 4 steps): 16 s on 16 vCPUs (AMD EPYC).", "r²SCAN+rVV10 single point with band energies (12 atoms, 162 k-points, bands at 225 k-points): 21 s on 16 vCPUs (AMD EPYC).", "r²SCAN+rVV10 single point with density of states (12 atoms, 80 k-points, 640-point k-mesh for the density of states): 18 s on 16 vCPUs (AMD EPYC).", "r²SCAN+rVV10+SOC single point with density of states (12 atoms, 80 k-points, 640-point k-mesh for the density of states): 59 s on 16 vCPUs (AMD EPYC).", "Together these used 44 vCPU-minutes."]}}